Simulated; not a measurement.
{"film": "silicon-rich hydrogenated amorphous silicon nitride (SiN:H) with 13% H", "gas": "He", "method": "Plane-wave PAW DFT in VASP 6.6.1, at Γ, in fixed periodic cells with one neutral molecule or atom of the gas. The learned potential PET-MAD-S 1.6, with D3, proposed the sites and paths, and chose the optimiser's steps. Any structure here was then relaxed on r²SCAN+rVV10's own forces, with a cutoff of 400 eV and VASP's standard PAW datasets for most non-metals. Those settings also gave the vibrations, and leave multiple bonds such as N₂'s about 1% too long. Energies are single points at those structures, with more accurate datasets and a cutoff of 600 eV, in r²SCAN+rVV10, rev-vdW-DF2, PBE0-D3(BJ) and r²SCAN. The last lacks long-range dispersion, and any of them may prefer another site or path than the first's. Spin is assumed to be absent. Energies have no zero-point or thermal term, unless they say so.", "cells": "The film is modelled by 5 periodic cells, with no surface, which were chosen from 12 for a low energy and a wide gap. Each was built from chosen groups, with no dangling bond, by Wooten, Winer and Weaire's bond switching on our own rough springs, at a chosen 2.6 g/cm³, so its chemistry is assumed, and a deposited film has more defects. The learned potential PET-MAD-S 1.6 then relaxed each, with or without a brief anneal, and kept whichever of 50 or more local disturbances lowered it, and r²SCAN+rVV10 relaxed it to zero stress. This case tried 5 of them, with their atoms relaxed again in VASP.", "check_against_measurements": "This case has no verdict of its own. r²SCAN+rVV10's medians, with zero-point energy, were compared with measurements by marks that were set beforehand. For He, Ne, H₂, O₂, Ar and N₂ in plain, melt-quenched amorphous SiO₂ they're 0.07 eV from silica glass's heats of solution on average, and five bind too strongly. That passes the mark of 0.1 eV, but is 64% of their mean size, so it shows little more than that they're small. SiO₂ of ordinary density that was built by bond switching does the same.", "known_errors": "These are in r²SCAN+rVV10, with percentages of the values' mean size. A case's cells scatter by 0.12 eV (33%) on average, as a standard deviation, so a median of five is itself rough. In cells of 22 films, nearly all of light elements, eight k-points, relaxing at the final settings, or single points in a second code (our DFT code) each moved the value by at most 0.006 eV (under 2%) on average, as did eight copies of the cell with one molecule, in the learned potential. A harder search from another seed found a site more than 0.05 eV lower in 1 of 30 cells, by 0.38 eV (57% of that one).", "film_alone": {"atoms_in_a_cell": {"Si": 52, "N": 56, "H": 16}, "density_g_per_cm3": 2.62, "median_gap_at_Γ_eV": {"r²SCAN+rVV10": 2.65, "rev-vdW-DF2": 2.35, "PBE0-D3(BJ)": 4.08, "r²SCAN": 2.67}}, "definitions": "A cell's energy of solution is that of moving one molecule or atom from the vacuum to the lowest site found in that cell, and is negative where it binds. The gas has to stay whole, with no new covalent bond, though it may bind to a metal's ion, and H₂O, NH₃, HF and H₂ to any cation. The potential relaxed it from dozens of starts in each cell, and r²SCAN+rVV10 from the lowest few of those. A real film also has rare sites that cells so small lack, which could hold the first of a gas more tightly. The gas's vibrations are harmonic, with the film held. One whose force constant is negative or under 0.05 eV/Å² is listed as soft, and is raised to that wherever it's used. The film's strain energy is that of its atoms as they stand, with the gas taken away, minus the relaxed film's. Two of the film's atoms count as bonded up to 0.33 Å beyond their covalent radii's sum, but not a metal to a metal, Si or Ge, nor two cations that only share an edge. A bond is listed as broken or made only if their distance also changes by more than 0.5 Å.", "cells_with_a_value": 5, "median_energy_of_solution_eV": {"r²SCAN+rVV10": -0.02, "rev-vdW-DF2": -0.03, "PBE0-D3(BJ)": -0.03, "r²SCAN": 0.03}, "methods_with_dispersion_agree": {"on_the_sign": true, "spread_eV": 0.01}, "r²SCAN+rVV10's_median_with_the_gas's_zero-point_energy_eV": 0.0, "by_cell": {"cell 1": {"energy_above_the_free_gas_eV": {"r²SCAN+rVV10": -0.04, "rev-vdW-DF2": -0.05, "PBE0-D3(BJ)": -0.05, "r²SCAN": 0.01}, "r²SCAN+rVV10": {"zero-point_energy_above_the_free_gas's_eV": 0.02, "gas's_wavenumbers_per_cm": [80, 90, 140], "nearest_contacts_Å": "He···H 2.75, He···H 2.83, He···H 2.84, He···H 3.11, He···N 3.13, He···N 3.15", "gas's_Bader_charge": -0.02, "from_its_centre_to_the_untouched_film's_nearest_atom_Å": 2.74, "film's_largest_move_Å": "H 0.01", "film's_strain_energy_eV": 0.0, "film's_bonds_changed": "none", "film's_atoms_within_4_Å_of_that_centre": "H -1.11 1.51 -2.01; H -1.91 -1.70 1.21; H -1.81 0.61 2.10; H 1.50 1.49 -2.28; N 1.88 2.50 0.12; N 0.57 -3.09 -0.24; N 0.31 -2.15 2.56; Si 1.33 -2.85 1.32; N -2.00 -2.61 -1.14; N 0.49 0.54 3.41; N 2.74 -1.88 1.08; H -1.01 0.18 -3.35; Si 3.22 1.38 0.38; N 2.88 0.70 1.91; Si 1.69 2.76 -1.57; N 3.51 0.08 -0.85; Si -1.32 -2.61 2.22; Si -1.18 1.04 3.37; Si -1.34 -2.18 -2.73; Si -1.04 -3.76 -0.29; Si -1.24 2.95 -2.31; Si 1.93 1.47 3.13; Si 3.57 -1.70 -0.43; N -1.44 -0.69 -3.66"}}, "cell 2": {"energy_above_the_free_gas_eV": {"r²SCAN+rVV10": 0.0, "rev-vdW-DF2": 0.0, "PBE0-D3(BJ)": -0.01, "r²SCAN": 0.05}, "r²SCAN+rVV10": {"zero-point_energy_above_the_free_gas's_eV": 0.03, "gas's_wavenumbers_per_cm": [100, 150, 200], "nearest_contacts_Å": "He···H 2.19, He···H 2.36, He···H 2.64, He···H 2.80, He···H 2.84, He···N 2.85", "gas's_Bader_charge": -0.02, "from_its_centre_to_the_untouched_film's_nearest_atom_Å": 2.15, "film's_largest_move_Å": "H 0.05", "film's_strain_energy_eV": 0.0, "film's_bonds_changed": "none", "film's_atoms_within_4_Å_of_that_centre": "H -0.20 0.46 2.13; H -0.34 1.81 -1.48; H 2.52 -0.28 -0.71; H -0.92 -2.12 1.58; H 2.04 1.92 0.48; N -1.50 -1.76 -1.67; H 1.47 -2.04 1.43; N 0.52 0.68 2.82; N 0.34 2.57 -1.48; N 1.42 2.56 0.98; Si -3.34 0.77 0.10; Si 0.42 3.50 -0.05; N -2.64 2.32 -0.37; Si -1.14 -1.04 -3.19; Si -3.12 -1.24 -1.20; N -3.06 0.40 1.80; N 0.56 -0.94 -3.43; Si 1.16 2.27 2.62; N -1.82 0.54 -3.20; Si 3.11 -0.59 -2.03; Si -1.77 -3.20 1.05; Si -1.83 3.40 0.74"}}, "cell 3": {"energy_above_the_free_gas_eV": {"r²SCAN+rVV10": -0.02, "rev-vdW-DF2": -0.03, "PBE0-D3(BJ)": -0.03, "r²SCAN": 0.03}, "r²SCAN+rVV10": {"zero-point_energy_above_the_free_gas's_eV": 0.02, "gas's_wavenumbers_per_cm": [60, 90, 180], "nearest_contacts_Å": "He···H 2.56, He···H 2.64, He···H 2.92, He···N 3.00, He···N 3.14, He···H 3.16", "gas's_Bader_charge": -0.02, "from_its_centre_to_the_untouched_film's_nearest_atom_Å": 2.52, "film's_largest_move_Å": "H 0.04", "film's_strain_energy_eV": 0.0, "film's_bonds_changed": "none", "film's_atoms_within_4_Å_of_that_centre": "H -0.21 -1.90 1.70; H -1.23 0.71 -2.23; H -1.66 2.35 0.51; N 0.14 2.69 -1.32; N 3.07 -0.35 0.57; H 0.23 -2.33 -2.13; Si -0.42 3.14 0.28; Si 1.02 -2.14 2.51; H -3.45 -0.51 -0.02; Si -0.90 2.11 -2.62; N 2.81 0.25 -2.10; N 0.57 3.02 1.71; Si 3.49 0.83 -0.64; N 2.81 2.44 -0.50; Si 1.49 0.17 3.50; Si 3.23 -2.03 0.31; N 2.81 -2.32 -1.39; Si 1.37 -3.21 -1.79; N 2.24 -2.88 1.45; Si 3.30 0.35 2.13; Si -0.01 2.27 3.22"}}, "cell 4": {"energy_above_the_free_gas_eV": {"r²SCAN+rVV10": 0.05, "rev-vdW-DF2": 0.06, "PBE0-D3(BJ)": 0.04, "r²SCAN": 0.1}, "r²SCAN+rVV10": {"zero-point_energy_above_the_free_gas's_eV": 0.03, "gas's_wavenumbers_per_cm": [110, 160, 280], "nearest_contacts_Å": "He···H 2.16, He···H 2.44, He···H 2.59, He···H 2.70, He···H 2.77, He···N 2.80", "gas's_Bader_charge": -0.02, "from_its_centre_to_the_untouched_film's_nearest_atom_Å": 2.14, "film's_largest_move_Å": "H 0.06", "film's_strain_energy_eV": 0.0, "film's_bonds_changed": "none", "film's_atoms_within_4_Å_of_that_centre": "H 1.57 -1.25 -0.80; H -1.88 -0.39 1.50; H -0.48 -2.45 0.68; H 1.51 1.19 1.90; H -2.73 0.47 0.14; N -0.93 1.97 1.75; Si -1.55 2.48 0.18; N -0.33 2.79 -0.96; N -2.67 1.30 -0.46; N 0.34 0.99 -2.89; N -1.91 -0.60 -2.37; Si -1.88 0.68 2.54; Si -0.55 -0.43 -3.39; Si 2.25 2.37 1.40; Si 1.33 3.27 -0.62; Si 2.42 -2.31 -1.37; Si -2.88 0.78 -2.07; Si -0.62 2.44 -2.64; Si -1.42 -3.45 0.12; N 0.29 -1.93 -3.28; N -1.60 -3.20 -1.63"}}, "cell 5": {"energy_above_the_free_gas_eV": {"r²SCAN+rVV10": -0.03, "rev-vdW-DF2": -0.03, "PBE0-D3(BJ)": -0.04, "r²SCAN": 0.02}, "r²SCAN+rVV10": {"zero-point_energy_above_the_free_gas's_eV": 0.02, "gas's_wavenumbers_per_cm": [80, 120, 190], "nearest_contacts_Å": "He···H 2.51, He···H 2.69, He···H 2.84, He···N 2.99, He···H 3.02, He···H 3.05", "gas's_Bader_charge": -0.02, "from_its_centre_to_the_untouched_film's_nearest_atom_Å": 2.48, "film's_largest_move_Å": "H 0.03", "film's_strain_energy_eV": 0.0, "film's_bonds_changed": "none", "film's_atoms_within_4_Å_of_that_centre": "H -0.41 -1.45 2.01; H -1.60 -0.15 -2.16; H 0.59 -1.91 -2.02; N 1.24 2.55 -0.95; H 1.75 -2.05 1.36; H 2.57 -1.16 -1.15; Si -1.25 -2.54 1.45; N -0.21 -3.20 0.14; N 1.34 2.29 2.00; N 3.18 1.02 0.21; Si 0.87 3.24 0.59; Si -0.30 -3.01 -1.62; N -1.55 2.89 -1.18; N -2.57 2.14 1.09; Si -2.65 -1.19 -2.00; Si -0.06 2.89 -2.02; Si -3.23 -1.52 0.28; Si -1.52 3.36 0.46; Si 2.83 1.44 1.94; Si 2.85 2.01 -1.32; N 0.04 1.78 -3.29; Si 3.69 -0.51 -0.42; Si 1.38 -3.40 0.91; H -1.12 0.79 3.55"}}}, "run_times": ["r²SCAN+rVV10 relaxation and vibrations of the free gas, in VASP (1 atoms): 45 s on 16 vCPUs (AMD EPYC).", "single points in r²SCAN+rVV10, then rev-vdW-DF2, then r²SCAN, then PBE0-D3(BJ), in VASP, 16 runs (1 to 125 atoms): 185 to 1,717 s each on 16 vCPUs (AMD EPYC, Intel Xeon).", "r²SCAN+rVV10 relaxation of the film alone, in VASP, 6 runs (124 atoms): 188 to 286 s each on 16 vCPUs (AMD EPYC, Intel Xeon).", "the search for sites and paths with the learned potential PET-MAD-S 1.6, 5 runs (125 atoms): 1,114 to 2,518 s each on 16 vCPUs (AMD EPYC, Intel Xeon).", "r²SCAN+rVV10 relaxation of the gas at a site, in VASP, 18 runs (125 atoms): 134 to 408 s each on 16 vCPUs (AMD EPYC, Intel Xeon).", "r²SCAN+rVV10 search for the saddle at a top, in VASP, 20 runs (125 atoms): 261 to 762 s each on 16 vCPUs (AMD EPYC, Intel Xeon).", "r²SCAN+rVV10 relaxations from both sides of the highest top, in VASP, 5 runs (125 atoms): 1,037 to 2,105 s each on 16 vCPUs (AMD EPYC, Intel Xeon).", "single points in r²SCAN+rVV10, in VASP, 10 runs (124 atoms): 181 to 416 s each on 16 vCPUs (AMD EPYC, Intel Xeon).", "r²SCAN+rVV10 vibrations of the gas in the held film, in VASP, 10 runs (125 atoms): 260 to 458 s each on 16 vCPUs (AMD EPYC, Intel Xeon)."]}